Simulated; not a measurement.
{"formula": "ZnWO4", "space_group": "P2/c", "property": "the thermal expansion, the Grüneisen parameter, and the volume and bulk modulus when warm", "method": {"name": "quasi-harmonic phonons, starting from the crystal as relaxed in r²SCAN", "program": "The DFT code; the learned potential PET-OMAD; the learned potential PET-MAD; the learned potential PET-OMat", "settings": {"functional": "r2SCAN", "axes": false}, "run_in": "r²SCAN", "by_quantity": ["bulk modulus: r²SCAN, Reuss's bound at 300 K", "Grüneisen parameter: r²SCAN, quasi-harmonic to first order, at 300 K", "heat capacity: r²SCAN, quasi-harmonic to first order, at constant pressure, with the electrons' part, if any, at 300 K", "linear thermal expansion: r²SCAN, quasi-harmonic to first order, at 300 K; a mean over directions", "mean linear thermal expansion: r²SCAN, quasi-harmonic to first order; a mean over directions"], "in_general": "Phonons at a few wavevectors are calculated with the crystal pulled and pushed, after relaxing it in the chosen functional. Grüneisen's relation gives the expansion, at the volume of 0 K. Further anharmonicity and magnetic disorder are left out. For 50 simple crystals at 300 K, PBEsol and r²SCAN were typically 5–10% off measurement, and one time in ten a quarter off (Adachi, 2009; Corruccini and Gniewek, 1961; others). The DFT code gives the forces and stresses. Our own scripts take the compliance and the phonons by finite differences, and sum over the modes. Learned potentials, on structures that they relaxed, usually guide the choice of wavevectors and swelling.", "caveats": ["Learned potentials only chose its wavevectors and screened its stability.", "Here the full approximation takes each frequency as a straight line in the strain. In our test on seven cubic crystals, a fifth to a third of its rise over the first-order value came from that simplification.", "This first-order formula was chosen here over the full quasi-harmonic one because it matched measured expansions better, and this crystal may have been among those compared."]}, "caution": "Some of these results are doubtful; see the notes after them.", "values": {"mean_linear_thermal_expansion_at_300_K_by_r²SCAN_in_10⁻⁶/K": 8.8, "mean_linear_thermal_expansion_from_300_to_1000_K_by_r²SCAN_in_10⁻⁶/K": 10.0, "mean_Grüneisen_parameter_at_300_K_by_r²SCAN": 1.43, "thermal_pressure_coefficient_at_300_K_by_r²SCAN_in_MPa/K": 4.02, "Reuss_bulk_modulus_at_300_K_by_r²SCAN_in_GPa": "147.0 (and 158.5 at 0 K without vibrations)", "heat_capacity_at_constant_pressure_at_300_K_by_r²SCAN_in_J/(K·mol_of_atoms)": 18.9, "volume_at_300_K_with_vibrations_by_r²SCAN_in_Å³_per_atom": "11.08 (and 10.96 without them)", "mean_linear_thermal_expansion_at_300_K_in_the_full_quasi-harmonic_approximation_by_r²SCAN_in_10⁻⁶/K": 9.4, "share_of_the_positive_part_of_the_expansion_at_300_K_that_modes_with_a_negative_Grüneisen_parameter_cancel_by_r²SCAN_in_%": 0}, "structure": {"cell": {"a": 4.675, "b": 5.725, "c": 4.912, "beta": 90.57}, "sites": [["Zn", "2e", 0, 0.1797, 0.25], ["W", "2f", 0.5, 0.683, 0.25], ["O", "4g", 0.2438, 0.124, 0.5969], ["O", "4g", 0.2832, 0.394, 0.0635]], "relaxed_in": "r²SCAN", "starting_structure": "a measured one from the Crystallography Open Database"}, "notes_on_the_results": {"notes": ["Thermal expansion, quasi-harmonic to first order, in the DFT code with r²SCAN. The phonons are frozen waves at one special wavevector, in a supercell of 24 atoms, with the crystal pulled and pushed by up to 0.8%. The wavevectors were chosen by the learned potentials PET-OMAD and PET-MAD, which give 8.6 and 9.7 × 10⁻⁶/K for the mean coefficient, on structures that the potentials relaxed and DFT didn't. In our tests such a set typically missed a denser one's mean coefficient by 1%, and one time in ten by 4%.", "At 300 K the mean linear coefficient is 8.8 × 10⁻⁶/K. The mean coefficient is 4.9 at 100 K, 7.6 at 200 K, 9.5 at 400 K, 9.8 at 500 K, 10.2 at 700 K, 10.4 at 1000 K and 10.5 at 1300 K, and averages 10.0 from 300 to 1000 K. The modes and the stiffness are kept as at 0 K, so a real crystal's coefficient usually rises further when hot.", "At 300 K the coefficient is the mean Grüneisen parameter, 1.43, times the heat capacity, 2.81 J/(K cm³), over three times the bulk modulus, 152.0 GPa by Reuss's bound, all at the volume that zero-point motion gives at 0 K. The first two multiply to the thermal pressure coefficient, by which the pressure rises at fixed volume: 4.02 MPa/K. The full quasi-harmonic approximation, which lets the crystal soften as it swells, gives 9.4 × 10⁻⁶/K, and in insulators tends to overshoot. Here the full approximation takes each frequency as a straight line in the strain. In our test on seven cubic crystals, a fifth to a third of its rise over the first-order value came from that simplification.", "The lowest third of the modes, at 144 cm⁻¹ on average and with 46% of their kinetic energy on Zn, have a Grüneisen parameter of 2.26, and add 5.9 × 10⁻⁶/K to the mean coefficient. For the middle third (325 cm⁻¹, 91% on O) those are 0.72 and 1.6, and for the highest (666 cm⁻¹, 95% on O) 0.98 and 1.3. In our test, a finer set of wavevectors typically moved such a parameter by under 0.1, but by up to 0.4, and a frequency by up to 6%. No mode at these wavevectors has a negative Grüneisen parameter.", "Zero-point motion changes the static crystal's volume by +0.65%, and warming to 300 K by a further +0.51%, which makes 11.08 Å³ per atom. That takes the bulk modulus from the static crystal's 158.5 GPa to 147.0. The heat capacity at 300 K is 18.6 J/(K·mol of atoms) at constant volume, and 18.9 at constant pressure.", "The calculated modes' frequencies follow, in cm⁻¹ at the volume of 0 K, with each one's Grüneisen parameter under an even pressure in brackets. At q = (0, 1/2, 1/2): 2 × 94 (0.80), 2 × 105 (4.05), 2 × 128 (3.11), 2 × 157 (1.69), 2 × 185 (2.54), 2 × 194 (1.34), 2 × 258 (0.49), 2 × 263 (0.06), 2 × 289 (1.59), 2 × 357 (0.71), 2 × 379 (0.51), 2 × 404 (0.99), 2 × 451 (1.50), 2 × 530 (0.98), 2 × 651 (0.77), 2 × 691 (0.87), 2 × 785 (0.65), 2 × 888 (0.62). Here q is in the reciprocal axes of the conventional cell.", "In DFT the crystal is stable at the wavevectors that were calculated, near the volume that zero-point motion gives it, and hasn't been tested elsewhere. It is stable throughout the zone in the learned potentials PET-OMAD, PET-MAD and PET-OMat, on structures that the potentials relaxed and DFT didn't. Left out are defects, melting and other changes of phase, and any anharmonicity beyond the modes' shift with strain."], "on_the_method": {"caveats": ["The wavevectors were chosen by the learned potentials PET-OMAD and PET-MAD, which give 8.6 and 9.7 × 10⁻⁶/K for the mean coefficient, on structures that the potentials relaxed and DFT didn't. In our tests such a set typically missed a denser one's mean coefficient by 1%, and one time in ten by 4%.", "For the middle third (325 cm⁻¹, 91% on O) those are 0.72 and 1.6, and for the highest (666 cm⁻¹, 95% on O) 0.98 and 1.3. In our test, a finer set of wavevectors typically moved such a parameter by under 0.1, but by up to 0.4, and a frequency by up to 6%."]}}, "run_times": {"this_calculation": ["The learned potential PET-OMAD, relaxation, and quasi-harmonic phonons in supercells (12-atom unit cell): 85 s on 4 vCPUs (AMD EPYC).", "The learned potential PET-MAD, relaxation, and quasi-harmonic phonons in supercells (12-atom unit cell): 2.0 min on 4 vCPUs (AMD EPYC).", "The learned potential PET-OMat, relaxation, and quasi-harmonic phonons in supercells (12-atom unit cell): 85 s on 4 vCPUs (AMD EPYC).", "r²SCAN single point, 28 runs (12 atoms, 160 k-points): 11 to 32 s each on 4 vCPUs (Intel Xeon), summing to 9.0 min.", "r²SCAN single point, 18 runs (24 atoms, 54 k-points): 11 to 61 s each on 16 vCPUs, summing to 6.7 min.", "Together these used 2.7 vCPU-hours."]}}